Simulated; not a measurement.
{"step": "Mo(N(CH3)2)3(NH2)* → Mo(N(CH3)2)3* + NH2*", "face": "β-Mo₂N(001)", "about": "Part of a network of reactions for the thermal atomic layer deposition of Mo2N on itself. The slab was cut from the crystal at rev-vdW-DF2's lattice (a = 4.244, c = 7.987 Å), and is 10.3 Å thick, with its lowest 67% of atoms held and Mo and N outermost. In rev-vdW-DF2 it had the lowest surface energy of 12 endings with the film's own formula, of 8 low-index faces that aren't polar, each in its smallest cell. In rev-vdW-DF2's tests of this slab with Cl, CO and an adatom, a finer k-mesh than the energies' moved an energy of adsorption by up to 0.03 eV (1.3%), a wider cell (where the site was the same) by 0.01 eV (0.4%), and more held layers by 0.01 eV (0.6%), where the percentages are of those energies' mean size. In rev-vdW-DF2 3.5% of the bulk crystal's phonon modes are imaginary, down to 125i cm⁻¹, so it may distort, though this slab didn't. By that functional's static energies this ending would take up more N wherever the film is stable, so a lone fragment here binds to a face that would probably be partly covered. Vibrations are taken on a rigid slab, so by the reduced mass the stretch of a bond to one of its N, other than H's, can be a quarter or more too low. The film is taken to be this form of the crystal, though it may grow in another, or be amorphous.", "method": "Plane-wave PAW DFT in our DFT code. rev-vdW-DF2 made the structures and vibrations, from starts that learned potentials proposed, and r²SCAN+rVV10, optB88-vdW and RPBE are single points on those structures. optB88-vdW is close kin to rev-vdW-DF2, so their agreement shows little, and RPBE has no dispersion, so it binds large fragments too weakly. A star marks what is adsorbed. Each fragment is alone in its cell on a clean face, where a film that grows is crowded and rough. Energies are electronic, with no zero-point energy unless they say so. The slab is Mo108N54, with its lowest 108 atoms held, in a cell of 1.62 nm² by 30 Å, with a dipole correction. Its k-mesh is 2×2 shifted for structures and 2×2 shifted for energies, which are extrapolated from a Gaussian smearing of 0.2 eV. Each energy had a search for lower electronic states. rev-vdW-DF2's also tested for a magnet, and the other methods have spin only where it found one. Wavenumbers are with the slab held still, so by the reduced mass the stretch of a bond to one of its atoms is too low, by up to about half where that atom is much the lighter. Reactants and products are each at their lowest found, and apart, from runs that aren't among those timed here. Atoms count as bonded within 1.22 times the sum of their covalent radii plus 0.1 Å, and hollows of different stacking aren't told apart.", "search": "The learned potential PET-MAD began 18 scans and 40 guesses with the bonds half made, and refined the lowest, which it also tried at 24 other places. Another learned potential climbed from 32 copies of the lowest tops. DFT tried 2 of the lowest paths, and a lower one may exist. Moves between sites and conformers are taken to be faster than the step. One calculator jumped between all these structures, which is the likely cause of any warning on its trajectory's energy.", "known_errors": ["Against 15 barriers of small molecules on Ru, Rh, Ir and NiAl, derived from measurements (three are those of functionals that match molecular beams, one of them RPBE), the mean absolute error was 0.41 eV (46% of the mean size) in rev-vdW-DF2, 0.50 (55%) in r²SCAN+rVV10, 0.35 (39%) in optB88-vdW and 0.16 (18%) in RPBE. On average rev-vdW-DF2 put the 7 from the gas 0.56 eV (77%) too low, the 5 splittings on the surface 0.29 eV (31%) too low and the 3 recombinations 0.28 eV (22%) too high. In rev-vdW-DF2, 29 differences between them of over 0.2 eV (0.87 on average) were 58% off, and 86% had the right sign. So rev-vdW-DF2 missed our pass mark (0.2 eV and 25%, with differences under 50% off and 85% right in sign). RPBE met it. Trends between faces are barely tested. No measured case had a halogen, a precursor or a large ligand, or was on Mo or a silicide.", "In all 26 whole reactions that were checked against tabulated enthalpies (of metal halides, carbonyls and RuO₄), all four methods put the way from the gaseous precursor to the film too far uphill, by a mean 1.6 to 1.9 eV a molecule (47% to 57% of the mean size). Their spread doesn't show this error, and how it's shared among the steps is unknown.", "A random 162 steps were searched again on PET-MAD alone, about three times as hard and from another seed. In rev-vdW-DF2 its top was over 0.1 eV lower (about 14% of a typical barrier) in 24, and that much higher in 11. Only 10 of the lower ones were converged saddles that lead to the products, and those were at most 0.5 eV lower.", "As a test of the program alone, VASP made r²SCAN+rVV10 single points on the same structures for 1099 steps of smaller fragments without spin. Its barriers differed from our DFT code's by a mean 0.004 eV (0.6% of their mean size), and by at most 0.03."], "outcome": "The top is a saddle that was converged on DFT's forces, with a negative curvature along its mode. DFT relaxations from its two sides gave the structures before and after it. Those could stop at 0.05 eV/Å, so either may be a shelf and no true minimum.", "top_above_the_reactants_eV": {"rev-vdW-DF2": 0.55, "r²SCAN+rVV10": 0.55, "optB88-vdW": 0.49, "RPBE": 0.33, "range": "0.22 eV, 46% of their mean size (0.06 eV without RPBE)"}, "reaction_energy_eV": {"rev-vdW-DF2": -0.35, "r²SCAN+rVV10": -0.34, "optB88-vdW": -0.38, "RPBE": -0.63, "range": "0.29 eV, 68% of their mean size (0.04 eV without RPBE)", "signs": "agree"}, "rates": {"about": "By transition-state theory, at kT/h over the highest in free energy of the top and the two sides, with no tunnelling, diffusion or count of equivalent paths. Where two fragments meet, a constant is per site, and is to be multiplied by both coverages. The adsorbate's atoms vibrate harmonically on a rigid slab, with imaginary modes and those under 50 cm⁻¹ raised to that, which understates the entropy of what is loosely bound.", "°C": [200, 300, 400], "forward": {"rev-vdW-DF2_zero_point_change_to_the_top_eV": -0.07, "rev-vdW-DF2_prefactor_over_the_top_at_300_°C_per_s": "3.4e+13", "log10_rate_constant_per_s": {"rev-vdW-DF2": [8.4, 9.3, 10.0], "r²SCAN+rVV10": [8.4, 9.3, 10.0], "optB88-vdW": [9.0, 9.9, 10.5], "RPBE": [10.7, 11.3, 11.7], "range": [2.3, 2.0, 1.7], "range_without_RPBE": [0.6, 0.6, 0.5]}}, "backward": {"rev-vdW-DF2_zero_point_change_to_the_top_eV": -0.06, "rev-vdW-DF2_prefactor_over_the_top_at_300_°C_per_s": "1.3e+13", "log10_rate_constant_per_s": {"rev-vdW-DF2": [4.1, 5.8, 6.9], "r²SCAN+rVV10": [4.2, 5.8, 6.9], "optB88-vdW": [4.5, 6.0, 7.1], "RPBE": [3.5, 5.3, 6.5], "range": [1.0, 0.7, 0.6], "range_without_RPBE": [0.4, 0.2, 0.2]}}}, "in_rev-vdW-DF2": {"apart": {"Mo(N(CH3)2)3(NH2)*": "Mo to 4 Mo; N to 1 Mo (×3)", "Mo(N(CH3)2)3*": "Mo to 4 Mo; N to 1 Mo (×2)", "NH2*": "N to 2 Mo"}, "along_the_path": {"before": {"eV_against_the_top_on_the_structures_mesh": -0.57, "parting_Mo1–N29_Å": 2.18, "bonded": "Mo to 4 Mo; N to 1 Mo (×3)"}, "top": {"eV_against_the_top_on_the_structures_mesh": 0.0, "parting_Mo1–N29_Å": 3.42, "bonded": "Mo to 4 Mo; N to 1 Mo (×3)"}, "after": {"eV_against_the_top_on_the_structures_mesh": -0.61, "parting_Mo1–N29_Å": 4.31, "bonded": "Mo to 3 Mo; N to 1 Mo (×2); N to 2 Mo"}}, "at_the_top": {"bonds_to_the_slab_Å": {"Mo1–Mo(s)": [2.31, 2.93, 2.94, 3.34], "N6–Mo(s)": [2.18], "N15–Mo(s)": [2.18], "N29–Mo(s)": [2.04]}, "own_bonds_Å": {"Mo1–N6": 2.19, "C2–N6": 1.48, "N6–C7": 1.47, "Mo1–N15": 2.2, "C11–N15": 1.47, "N15–C16": 1.48, "Mo1–N24": 1.98, "C20–N24": 1.45, "N24–C25": 1.45}, "bader_charge_e": -0.81, "bader_charges_e": {"Mo1": 1.09, "C2": 0.29, "N6": -1.1, "C7": 0.31, "C11": 0.31, "N15": -1.1, "C16": 0.3, "C20": 0.33, "N24": -1.03, "C25": 0.34, "N29": -1.14}, "work_function_eV": {"clean": 4.16, "with_it": 3.42}, "d_band_centre_of_the_bonded_atoms_when_clean_eV": -0.31, "largest_move_of_a_slab_atom_Å": 0.34, "wavenumbers_cm-1": "71i 60 67 79 102 106 127 135 149 163 166 168 179 194 215 222 232 237 254 262 276 287 301 307 314 328 349 359 423 460 466 479 506 512 518 607 898 903 930 1000 1003 1027 1043 1055 1057 1088 1094 1099 1109 1111 1146 1181 1188 1218 1357 1361 1376 1384 1386 1398 1411 1413 1416 1418 1420 1424 1427 1433 1435 1436 1439 1446 1500 2755 2791 2837 2844 2850 2860 2872 2884 2907 2910 2913 2914 2969 2972 3033 3047 3093 3105 3368 3465", "structure_Å": "Mo1 0.00 0.00 1.77; C2 0.73 2.92 2.52; H3 1.69 2.58 2.11; H4 0.59 4.00 2.30; H5 0.78 2.82 3.62; N6 -0.40 2.14 1.99; C7 -1.58 2.54 2.77; H8 -2.47 1.99 2.45; H9 -1.77 3.63 2.63; H10 -1.41 2.37 3.85; C11 -1.50 -2.68 2.74; H12 -1.50 -3.79 2.69; H13 -2.44 -2.34 2.32; H14 -1.44 -2.39 3.81; N15 -0.35 -2.16 1.98; C16 0.83 -2.87 2.52; H17 0.79 -3.95 2.24; H18 1.77 -2.44 2.15; H19 0.84 -2.82 3.62; C20 0.44 -0.01 4.68; H21 0.73 -0.90 5.28; H22 -0.65 -0.04 4.55; H23 0.69 0.88 5.29; N24 1.12 0.02 3.40; C25 2.56 0.05 3.55; H26 2.89 0.94 4.13; H27 2.93 -0.84 4.10; H28 3.05 0.07 2.56; N29 -3.42 -0.10 1.73; H30 -3.52 -0.94 2.30; H31 -3.89 0.67 2.21; Mo(s) 1.44 0.01 -0.04; Mo(s) -2.72 0.00 -0.18; Mo(s) -0.60 2.11 -0.18; Mo(s) -0.55 -2.11 -0.19"}}, "notes": ["Whatever has over nine atoms other than H is in a wider cell than the rest. Each energy is taken against its own cell's clean slab."], "run_times": ["a search for a fragment's poses with the learned potential PET-MAD (193 atoms): 1,747 s on 16 vCPUs (Intel Xeon).", "a search for a step's saddles with the learned potential PET-MAD (193 atoms): 1,997 s on 16 vCPUs (Intel Xeon).", "rev-vdW-DF2 search for a saddle and its ends in our DFT code, with the learned potential PET-MAD choosing the steps (193 atoms): 2,885 s on 16 vCPUs (AMD EPYC).", "rev-vdW-DF2 relaxation of a slab in our DFT code (162 atoms): 446 s on 16 vCPUs (Intel Xeon).", "rev-vdW-DF2 single point on a slab in our DFT code, with a search for lower electronic states, 3 runs (162 to 193 atoms): 199 to 1,048 s each on 16 vCPUs (AMD EPYC, Intel Xeon).", "r²SCAN+rVV10 single point on a slab in our DFT code, with a search for lower electronic states, 2 runs (162 to 193 atoms): 409 to 519 s each on 16 vCPUs (Intel Xeon).", "optB88-vdW single point on a slab in our DFT code, with a search for lower electronic states, 2 runs (162 to 193 atoms): 121 to 413 s each on 16 vCPUs (AMD EPYC, Intel Xeon).", "RPBE single point on a slab in our DFT code, with a search for lower electronic states, 2 runs (162 to 193 atoms): 92 to 101 s each on 16 vCPUs (AMD EPYC, Intel Xeon).", "searches for saddles and their ends with a learned potential, and not DFT (193 atoms): 30 s on one shared H100.", "rev-vdW-DF2 force constants of an adsorbate by finite differences in our DFT code, 6 runs (193 atoms): 2,029 to 6,272 s each on 16 vCPUs (AMD EPYC, Intel Xeon)."]}